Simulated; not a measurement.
{"formula": "Y2AgBi4", "space_group": "P-4m2", "property": "optical response and colour of a metal", "method": {"name": "r²SCAN+rVV10", "program": "dft", "known_error": "In our tests on 21 metals, its reflectance near 633 nm missed the measured one by 4 percentage points in the median, but by 19 to 28 in copper, TiN and AuAl₂, and in an earlier test by 38 in VN."}, "notes": ["The spectrum is that of independent particles, without local fields or spin–orbit coupling. The free electrons' damping isn't calculated, but taken as 0.1 eV. The transitions between bands are smeared by 0.1 eV, and their lifetimes, which would smooth peaks and dips, are left out.", "A reflectance is a flat surface's at normal incidence, and the colour is that of its mirror reflection in daylight. They and ε are means over polarisations. The film is free-standing and has that mean ε, and the sunlight is AM1.5G. The sphere is far smaller than the wavelength, and a value for a range is a mean over photon energy. The dip is the lowest clear local minimum from 390 to 750 nm, and its place is only rough.", "The lowest plasmon is taken as the first energy at which ε₁ rises through zero with an ε₂ under 2, or under 5 if that zero is sharp. The strongest peak of energy loss can lie far higher. Over 8 eV ε₁ often grazes zero, so the plasmon can be many eV wide, and another zero could have counted. Its energy hasn't been tested against measurement."], "structure": {"cell": {"a": 4.522, "c": 9.725}, "sites": [["Y", "2g", 0, 0.5, 0.2377], ["Ag", "1a", 0, 0, 0], ["Bi", "1c", 0.5, 0.5, 0.5], ["Bi", "1d", 0, 0, 0.5], ["Bi", "2g", 0, 0.5, 0.833]], "relaxed_in": "r²SCAN+rVV10", "starting_structure": "a calculated one from the Alexandria database"}, "values": {"unscreened_plasma_energy_of_free_electrons_eV": 4.96, "least_unscreened_plasma_energy_over_polarisations_eV": 2.9, "polarisation_of_plasmon_and_onset": "across c", "lowest_plasmon_eV": 13.23, "interband_onset_eV": null, "reflectance_percent": {"450 nm": 51, "550 nm": 46, "633 nm": 46, "650 nm": 48}, "permittivity_at_633_nm": {"ε1": 2.0, "ε2": 13}, "dip_in_reflectance": {"wavelength_nm": 620, "reflectance_percent": 46}, "interband_ε2": {"0.5 eV": 60, "0.75 eV": 32, "1 eV": 25, "1.25 eV": 20, "1.5 eV": 13, "2 eV": 13, "3 eV": 15, "5 eV": 6.1}, "colour_CIELAB": {"L*": 74, "a*": 1, "b*": -4, "C*": 4}, "sunlight_absorbed_by_an_opaque_piece_percent": 40, "daylight_through_a_10_nm_film_percent": 29, "width_of_hyperbolic_range_eV": 0.0, "absorption_of_a_small_sphere_in_water_um2_per_um3": {"400 to 700 nm": 16, "700 to 1350 nm": 6.1}, "mean_interband_ε2_from_800_to_2500_nm": 27}, "ground_state": {"method": "r²SCAN+rVV10", "program": "dft", "energy_above_hull_meV_per_atom": 95, "magnetic_order": "none"}, "notes_on_the_results": {"notes": ["The free electrons' plasma energy is 4.96 eV (5.7 across c and 2.9 along c). The plasmon is given for light polarised across c, where the crystal conducts best. That polarisation's ε₁ first rises through zero at 2.07 eV, but with an ε₂ of 12 that is too damped to count as a plasmon. The lowest zero that is sharp, or has little loss, is the plasmon at 13.23 eV.", "Up to 8 eV, the mean ε₂ of the transitions between bands has a local peak of 18 at 2.6 eV. For light polarised across c, the ε₂ of the transitions between bands is already over 1 at 0.3 eV, the lowest energy that is looked at, so no onset is given. A clear window, in which it stays under 1 just above the plasmon, is looked for only where the plasmon lies under 5 eV.", "At 633 nm, by axis, ε is −1.4 + 11i across c and 8.8 + 17i along c.", "The absorption of a small sphere of it in water has no strong, clear peak between 0.5 and 5 eV, but rises to 86 μm² per μm³ by 5 eV. The sphere's plasmon needs ε₁ near −3.5 and a small ε₂.", "From 0.58 eV to 2.07 eV, ε₁ is negative for one polarisation and positive for another, and that is the widest of several such stretches. But to count as hyperbolic it has to be larger in size than ε₂ in both, and no such range is 0.05 eV wide. Within that stretch it comes nearest at 0.80 eV, where ε is −63 + 37i across c and 15 + 27i along c."]}, "run_times": {"this_property": ["r²SCAN+rVV10 single point with independent-particle optics (7 atoms, 294 k-points, 147-point k-mesh for the optics, 117 bands, k·p interpolation between the k-points): 48 s on 4 vCPUs (AMD EPYC)."]}}